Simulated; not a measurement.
{"formula": "Y8Ni2S", "space_group": "C2/m", "property": "magnetic ground state among collinear orders", "method": {"name": "r²SCAN", "program": "dft", "known_error": "On metals with no moment on V to Ni or in an f shell in our tests, it told rightly whether a magnet has a net moment or is an antiferromagnet in 4 of 7, gave moments to 7 of 18 that have no magnetic order, and made weak magnets' moments several times too large. Its competing phases and elements may have used any of our builds. Put on one zero, their energies agreed within 0.13 meV per atom in nine of ten, but about one magnetic run in fifty ended in another state."}, "notes": ["The moments are spins alone, and a site's is that within a sphere whose radius is about 0.4 of its atom's shortest bond.", "A label such as Y1 counts that element's sites, in the structure's order.", "r²SCAN can give a metal moments that are too large, or that the real one lacks, and can choose the wrong order."], "caution": "Some of these results are doubtful; see the notes after them.", "values": {"magnetic_order": "antiferromagnetic", "kind_of_order_is_decided_in_this_method": false, "net_moment_μB_per_formula_unit": 0.0, "site_moments_μB": {"Y1": [0.05, -0.05], "Y2": [0.05, -0.05], "Y3": [0.06, -0.06], "Y4": [0.14, -0.14]}, "list_of_orders": [{"order": "parallel spins", "energy_meV_per_magnetic_atom": 0}, {"order": "spins opposed in all of the Y4–Y4 pairs at 3.99 Å, none at 5.08 Å, all at 5.43 Å and none of the Y1–Y1 pairs at 6.01 Å", "energy_meV_per_magnetic_atom": 2.2}, {"order": "spins opposed in all of the Y4–Y4 pairs at 3.99 Å, none at 5.08 Å, all at 5.43 Å and all of the Y1–Y1 pairs at 6.01 Å", "energy_meV_per_magnetic_atom": 10.0}, {"order": "the ground state's order (spins opposed in all of the Y4–Y4 pairs at 3.99 Å, all at 5.08 Å and all at 5.43 Å)", "energy_meV_per_magnetic_atom": 10.3}]}, "structure": {"cell": {"a": 18.087, "b": 3.693, "c": 8.94, "beta": 95.87}, "sites": [["Y", "4i", 0.0971, 0, 0.5594], ["Y", "4i", 0.1543, 0, 0.9725], ["Y", "4i", 0.2812, 0, 0.6792], ["Y", "4i", 0.4838, 0, 0.7795], ["Ni", "4i", 0.3264, 0, 0.2488], ["S", "2a", 0, 0, 0]], "relaxed_in": "r²SCAN", "starting_structure": "a calculated one from the Alexandria database"}, "ground_state": {"method": "r²SCAN", "program": "dft", "energy_above_hull_meV_per_atom": 38}, "notes_on_the_results": {"notes": ["By their coarse meshes of k-points, the list's energies can be several meV off.", "The magnetic order is undecided, since the lowest states are too close to rank with confidence. One of them has a net moment of 2.5 μB per formula unit, and the values are for another. Spins are parallel out to 3.69 Å, and opposed in all of the Y4–Y4 pairs at 3.93 Å and in all at 5.09 Å. The spins form alternating (001) layers, 3.9 to 5.0 Å apart. The pairs that S bridges at over 140° are Y–S–Y at 5.39 Å (180°), all opposed.", "This is the lowest state found from 13 collinear starts. The list's distances and energies, per magnetic atom, are from rougher runs with fewer k-points, on the structure relaxed from parallel spins. With the two compared states relaxed and with the full k-points, this state lies 3.0 meV per magnetic atom below parallel spins. Most of the moment lies outside the spheres of the atoms that count as magnetic, so these energies aren't couplings between those atoms' spins. The list leaves out further states, from +16.5 up. The atoms that count as magnetic here are 1/4 of the Y.", "This order ends lower than in the list, after a relaxation that shifts atoms by up to 0.06 Å."]}}